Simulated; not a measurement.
{"formula": "La2Au3Ga4Sn", "space_group": "P-4m2", "property": "Mössbauer parameters", "of": {"nucleus": "119Sn"}, "method": {"name": "r²SCAN", "program": "dft", "known_error": "In our tests its isomer shifts missed 27 measured ones by 0.12 mm/s on average, and its splittings were typically a quarter off, and too large for tin(II)."}, "notes": ["The parameters are for atoms at rest. Velocities are for the γ ray of 23.87 keV. The splitting has the sign of eQVzz, for the excited level's tabulated quadrupole moment Q of −132 mb (Stone, IAEA, INDC(NDS)-0833, 2021).", "The isomer shift is against CaSnO₃ or SnO₂, from the density at the nucleus by a straight line that is fitted to the measured shifts of 27 sites. How well it ranks similar crystals hasn't been tested.", "Spin–orbit coupling is left out, which can move the gradients at and beside Au and Sn. In our tests it moved some heavy elements' by next to nothing, and Bi's in Bi₂Se₃ by over half."], "values": {"sites": {"Sn": {"isomer_shift_mm_per_s": 1.99, "quadrupole_splitting_mm_per_s": 1.29, "Vzz_1e21_V_per_m2": -15.6, "asymmetry": 0, "Vzz_axis": "along c"}}}, "structure": {"cell": {"a": 4.432, "c": 10.909}, "sites": [["La", "2g", 0, 0.5, 0.2603], ["Au", "1a", 0, 0, 0], ["Au", "2g", 0, 0.5, 0.6242], ["Ga", "1c", 0.5, 0.5, 0.5], ["Ga", "1d", 0, 0, 0.5], ["Ga", "2g", 0, 0.5, 0.8526], ["Sn", "1b", 0.5, 0.5, 0]], "relaxed_in": "r²SCAN", "starting_structure": "a calculated one from the Alexandria database"}, "ground_state": {"method": "r²SCAN", "program": "dft", "energy_above_hull_meV_per_atom": 15, "magnetic_order": "none"}, "notes_on_the_results": {"notes": ["By Löwdin's projections, Sn's valence shell holds 1.25 s and 2.68 p electrons, of which the p orbital along the axis of Vzz holds 0.96 electrons, and the two across it 0.86 each on average. These counts move charge from anions to cations, so they compare only between sites with like neighbours, and to about 0.03 electron. In our tests an imbalance of under 0.2 electron followed the gradient poorly. In a few test crystals an s electron was worth about +3.6 mm/s of shift, and a p electron −0.4."]}, "run_times": {"this_property": ["r²SCAN single point with electric field gradients (10 atoms, 1,960 k-points): 36 s on 16 vCPUs (AMD EPYC).", "r²SCAN single point with electric field gradients (10 atoms, 800 k-points): 63 s on 4 vCPUs (AMD EPYC).", "r²SCAN single point (10 atoms, 384 k-points): 53 s on 4 vCPUs (AMD EPYC).", "Together these used 17 vCPU-minutes."]}}